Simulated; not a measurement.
{"reaction": "[GeCl₃(OH)₂]⁻ + Cl⁻ + H⁺ ⇌ [GeCl₄(OH)(H₂O)]⁻", "what": "Exchange of hydroxide, oxide or water for Cl⁻, and a proton, to give Ge(IV) with 4 × chloride, at a net charge of −1", "ligand": {"name": "chloride", "as_a_neutral_molecule": "HCl", "SMILES_without_its_movable_protons,_and_with_its_donors_numbered": "[Cl-:1]"}, "about": "An equilibrium in water at 25 °C and infinite dilution, of the sort that decides what wet etches, cleans and polishes dissolve and keep in solution. A complex here has one central atom, and is given in its lowest form found, with whatever number of bound waters that has. Ions and ligands are crossed to fill series, so many of these species would really precipitate, polymerise or react further, or form too slowly to be seen, and none of that is considered.", "series": ["Exchange of hydroxide, oxide or water for Cl⁻, and a proton, to give M(IV) with 4 × chloride, at a net charge of −1", "Exchange of hydroxide, oxide or water for L, with a charge of −1, and a proton, to give Ge(IV) with 4 × L, at a net charge of −1", "Exchange of hydroxide, oxide or water for Cl⁻, and a proton, to give Ge(IV) with n × chloride, at a net charge of −1", "Exchange of hydroxide, oxide or water for Cl⁻, and a proton, to give Ge(IV) with 4 × chloride, at a net charge of q"], "method": {"solvent": "There are two models of the water, both inside a continuum. The fuller one gives each solute 12 explicit outer waters, beyond any that are bound to its centre. The other has no outer waters. The continuum has no hydrogen bonds, and hydrates small or highly charged ions too weakly, so without outer waters a reaction that neutralises charge is often too favourable by many powers of ten.", "structures": "The learned potential OrbMol-v2, with a cheap continuum and corrections from DFT, searched the number of bound waters, the donors, the protons' places, the shape and the conformation. The lowest forms were then relaxed in B3LYP-D4 by PySCF, in C-PCM water with SMD's radii, with def2-SVP on H to F, def2-TZVP on heavier atoms (less the main groups' f functions), and diffuse functions on N, chalcogens and halogens. They were ranked by their free energy in ωB97M-V, the main method, less 8 kJ/mol for each bound water, which is our estimate of its gain from outer waters. The lowest was given outer waters, as were any close second and any likely form with one or two more bound waters, which may last only among outer ones. The lowest of those was then taken, by that method and the potential's vibrations, or by DFT's own where those were in doubt. It's used in every method. The model with no outer waters uses the form from which that cluster was begun, which needn't be its own lowest. Except under its clusters, a species is described below as it is with no outer waters.", "outer_waters": "The learned potential searched about 250 arrangements of the outer waters on that form, and B3LYP-D4 relaxed the whole of the likeliest cluster in which the solute keeps its protons and ligands. Its vibrations are from one-sided differences of DFT's forces, less the potential's estimate of their anharmonic error. A solute X has the chemical potential of X(H₂O)₁₂, less that of (H₂O)₁₂ at a twelfth of the liquid's concentration. One minimum so stands for the liquid's many arrangements. Bound waters may come off as it relaxes, which leaves more than 12 outer ones, and those further ones are subtracted at water's own chemical potential. The solute's conformation isn't searched again among the waters, so it may keep an inner hydrogen bond that they would really open. A free ligand, or an ion with only water's ligands, usually has the mean of two or three independent searches. Any CCSD(T) value with outer waters is ωB97M-V's, plus what CCSD(T) changes in the reaction without them, in which each proton is for this counted as H₃O⁺ less H₂O. There is none if a species has another form among the waters.", "free_energies": "All methods share the terms for nuclear motion: a rigid rotor with B3LYP-D4's unscaled harmonic vibrations, from differences of its forces, with Grimme's free-rotor entropy for modes under about 100 cm⁻¹. Small imaginary wavenumbers, which waters' nearly free turns often give, count as real. The terms include the spin's multiplicity and the symmetry number, which for a complex and its clusters is that of its donors on the nearest ideal polyhedron, halved if it's chiral and its ligand isn't. A linear complex has the whole molecule's, if that is larger. Other forms, conformers and orbital degeneracy aren't counted. Solutes are at 1 mol/L, and water is the pure liquid.", "energies": "Final energies are single points by PySCF, in the def2-TZVPD basis with density fitting, in SMD's continuum of water at 25 °C, with SMD18's radii for Br and I and at least 2 Å for each metal. Elements past Kr have def2's scalar-relativistic core potentials, and there is no other relativity, no spin–orbit coupling and no counterpoise correction. The second continuum is C-PCM, with 1.2 times the van der Waals radii (1.32 Å for H, and at least 2.4 Å for metals) and no surface tensions. The values in a vacuum are on the same structures. There most ions with two or more negative charges don't bind their last electrons, which only the basis holds in. CCSD(T) is a composite estimate of its basis limit in a vacuum, with ωB97M-V's solvation energy added: Hartree–Fock in quadruple zeta, MP2's correlation extrapolated from triple and quadruple zeta (both by PySCF), and Psi4's DLPNO-CCSD(T) less its local MP2 in triple zeta, with its normal cut-offs, but for a tight one on pairs and looser ones on triples. The bases are jun-cc-pV(n+d)Z for H, B to F and Al to Cl, cc-pwCVnZ for the d block, and aug-cc-pwCVnZ less its highest diffuse shell for the heavier p block, with core potentials from Cu on. The d block's outer cores and the heavier p block's d shells are correlated, and other cores are frozen. On 14 small reactions of ours, the local approximation was 0.014 eV (0.6% of their mean size) from canonical CCSD(T) on average, and at most 0.04 eV (3%), and bound every complex a little too weakly.", "water": "With outer waters, a water molecule's chemical potential is the step from (H₂O)₁₂ to (H₂O)₁₃, by the means of about 16 searches of each. Without them, it's that of one molecule in the continuum, at 55.34 mol/L.", "protons": "With outer waters, the proton's chemical potential is calculated, as the step from (H₂O)₁₂ to H⁺(H₂O)₁₂. Without them it isn't calculated: its hydration free energy is −1112.5 kJ/mol, which Tissandier and colleagues derived from measurements (as given by Kelly, Cramer and Truhlar, J. Phys. Chem. B 111, 408).", "properties": "Charges, spins and Wiberg's bond orders are of ωB97M-V's orbitals in SMD, in intrinsic atomic orbitals that are built on the free atoms' Hartree–Fock orbitals. The frontier levels are that calculation's too, where the lowest empty one is often a diffuse state, and the dipole is about the centre of mass.", "tests": "Of 464 species that were searched again with twice the starts, 13 came out over 14 kJ/mol lower with outer waters, which is 2.5 powers of ten in a constant, and 13 as much higher. The largest fall was 25 kJ/mol. Of 925 searches of outer waters on ions that had several, 1 ended over 25 kJ/mol above their middle one, or the lower of two. Such a stray is left out, but wouldn't be noticed in a complex with a ligand, which nearly always has only one. In 189 reactions with no outer waters, ωB97M-V/def2-QZVPPD was 2.9 kJ/mol from the main method on average (4.2% of their free energies' mean size). In 189 reactions with no outer waters, ωB97M-V by Psi4 was 0.9 kJ/mol from the main method on average (1.3% of their free energies' mean size).", "runs": "The runs below include those on rival forms, whose warnings needn't apply to the forms that are used."}, "results": [{"model": "with 12 outer waters", "equation": "[GeCl₃(OH)₂]⁻ + Cl⁻ + H⁺ ⇌ [GeCl₄(OH)(H₂O)]⁻", "known_error": "We found too few measured constants of this sort to check it. As a rough guide, this is the check of our binding constants. Against 553 binding constants that were measured, or follow from measured constants, ωB97M-V's values with 12 outer waters were 2.5 powers of ten off on average (50% of their mean size), with a mean error of +1.8.", "scatter": "Independent searches of one solute's outer waters scatter by about 6 kJ/mol, which here is a standard deviation of about 1.5 in the value.", "log₁₀ K of exchange": {"ωB97M-V": -3.9, "PBE0-D3(BJ)": -5.6, "r²SCAN-D4": -5.4, "CCSD(T)": -4.9}, "agreement": "The 4 methods agree in sign, and span 1.7, or 44% of ωB97M-V's value. They share the structures and the model of the water, whose errors aren't in that spread."}, {"model": "with no outer waters", "equation": "[GeCl₃(OH)₂]⁻ + Cl⁻ + H⁺ ⇌ [GeCl₄(OH)(H₂O)]⁻", "known_error": "We found too few measured constants of this sort to check it. As a rough guide, this is the check of our binding constants. Against 553 binding constants that were measured, or follow from measured constants, ωB97M-V's values with no outer waters were 9.3 powers of ten off on average (185% of their mean size), with a mean error of +9.3.", "log₁₀ K of exchange": {"ωB97M-V": -3.0, "PBE0-D3(BJ)": -0.3, "r²SCAN-D4": -0.8, "LC-ωPBE-D3(BJ)": -1.0, "CCSD(T)": -2.3}, "agreement": "The 5 methods agree in sign, and span 2.7, or 90% of ωB97M-V's value. They share the structures and the model of the water, whose errors aren't in that spread.", "in_another_continuum": {"ωB97M-V in C-PCM": -6.5}}], "free_energy's_parts_kJ_per_mol": {"ωB97M-V energy in a vacuum": -1408.0, "ωB97M-V SMD solvation": 241.1, "the protons' cited hydration": 1112.5, "B3LYP-D4 nuclear motion, with spin and symmetry": 71.5, "total with no outer waters": 17.1, "ωB97M-V change to the model with outer waters": 5.1, "total with 12 outer waters": 22.1}, "species": [{"species": "[GeCl₃(OH)₂]⁻", "spin": "singlet", "coordination_number": 5, "shape": "trigonal bipyramidal", "opposite_each_other": ["Cl and Cl"], "bonds_to_the_centre": [{"donor": "Cl", "B3LYP-D4_lengths_Å": [2.209, 2.285, 2.445], "ωB97M-V_bond_orders": [0.78, 0.67, 0.51]}, {"donor": "OH", "B3LYP-D4_lengths_Å": [1.8, 1.8], "ωB97M-V_bond_orders": [0.74, 0.74]}], "ωB97M-V_charges_e": {"Ge": 1.34, "Cl, on average": -0.47, "OH, on average": -0.46}, "most_positive_proton": {"on": "O", "ωB97M-V_charge_e": 0.401, "B3LYP-D4_bond_length_Å": 0.973}, "ωB97M-V_levels_eV": {"highest filled": -10.125, "lowest empty": 0.337}, "ωB97M-V_dipole_D": 1.99, "ωB97M-V_SMD_solvation_energy_kJ_per_mol": -205.6, "CCSD_T1_diagnostic": 0.0119, "B3LYP-D4_zero_point_energy_kJ_per_mol": 81.4, "symmetry_number": 2, "searched": {"relaxations by the learned potential": 352, "constitutions ranked by DFT": 7, "forms that DFT began to relax": 11}, "other_forms": [{"form": "[GeCl₃(OH)₂(H₂O)]⁻", "spin": "singlet", "shape": "octahedral", "donors": {"Cl": 3, "OH": 2, "H₂O": 1}, "free_energy_above_it_with_no_outer_waters_kJ_per_mol": {"ωB97M-V": 27.3, "PBE0-D3(BJ)": 32.4, "r²SCAN-D4": 26.0, "LC-ωPBE-D3(BJ)": 33.6}}], "its_clusters_with_outer_waters": [{"hydrogen_bonds_given_to_the_outer_waters": 2, "hydrogen_bonds_taken_from_them": 5, "ωB97M-V_charge_on_them_e": -0.14, "B3LYP-D4_bonds_to_the_centre_Å": {"Cl": [2.211, 2.355, 2.356], "OH": [1.795, 1.801]}, "ωB97M-V_chemical_potential_less_that_with_no_outer_waters_kJ_per_mol": 17.4}]}, {"species": "Cl⁻", "spin": "singlet", "ωB97M-V_most_negative_donor's_charge_e": -1.0, "ωB97M-V_levels_eV": {"highest filled": -8.9, "lowest empty": 2.17}, "ωB97M-V_dipole_D": 0.0, "ωB97M-V_SMD_solvation_energy_kJ_per_mol": -269.7, "CCSD_T1_diagnostic": 0.0066, "B3LYP-D4_zero_point_energy_kJ_per_mol": 0.0, "symmetry_number": 1, "its_clusters_with_outer_waters": [{"hydrogen_bonds_given_to_the_outer_waters": 0, "hydrogen_bonds_taken_from_them": 4, "ωB97M-V_charge_on_them_e": -0.25, "ωB97M-V_chemical_potential_less_that_with_no_outer_waters_kJ_per_mol": -32.2}, {"hydrogen_bonds_given_to_the_outer_waters": 0, "hydrogen_bonds_taken_from_them": 4, "ωB97M-V_charge_on_them_e": -0.27, "ωB97M-V_chemical_potential_less_that_with_no_outer_waters_kJ_per_mol": -30.5}, {"hydrogen_bonds_given_to_the_outer_waters": 0, "hydrogen_bonds_taken_from_them": 4, "ωB97M-V_charge_on_them_e": -0.26, "ωB97M-V_chemical_potential_less_that_with_no_outer_waters_kJ_per_mol": -31.9}]}, {"species": "[GeCl₄(OH)(H₂O)]⁻", "spin": "singlet", "coordination_number": 6, "shape": "octahedral", "opposite_each_other": ["Cl and Cl", "Cl and H₂O", "Cl and OH"], "bonds_to_the_centre": [{"donor": "Cl", "B3LYP-D4_lengths_Å": [2.277, 2.3, 2.312, 2.344], "ωB97M-V_bond_orders": [0.69, 0.68, 0.65, 0.61]}, {"donor": "OH", "B3LYP-D4_lengths_Å": [1.84], "ωB97M-V_bond_orders": [0.67]}, {"donor": "H₂O", "B3LYP-D4_lengths_Å": [2.238], "ωB97M-V_bond_orders": [0.26]}], "ωB97M-V_charges_e": {"Ge": 1.16, "Cl, on average": -0.46, "OH": -0.49, "H₂O": 0.18}, "most_positive_proton": {"on": "O", "ωB97M-V_charge_e": 0.432, "B3LYP-D4_bond_length_Å": 0.973}, "ωB97M-V_levels_eV": {"highest filled": -9.898, "lowest empty": -0.025}, "ωB97M-V_dipole_D": 6.53, "ωB97M-V_SMD_solvation_energy_kJ_per_mol": -234.2, "CCSD_T1_diagnostic": 0.0114, "B3LYP-D4_zero_point_energy_kJ_per_mol": 113.3, "symmetry_number": 1, "searched": {"relaxations by the learned potential": 352, "constitutions ranked by DFT": 5, "forms that DFT began to relax": 7}, "other_forms": [{"form": "[GeCl₄(OH)]⁻", "spin": "singlet", "shape": "trigonal bipyramidal", "donors": {"Cl": 4, "OH": 1}, "free_energy_above_it_with_no_outer_waters_kJ_per_mol": {"ωB97M-V": -21.9, "PBE0-D3(BJ)": -27.0, "r²SCAN-D4": -20.3, "LC-ωPBE-D3(BJ)": -28.3}}], "B3LYP-D4_harmonic_wavenumbers_cm⁻¹": "75 118 133 139 152 175 190 193 201 220 250 256 290 297 314 318 568 585 649 965 1575 3718 3764 3796", "B3LYP-D4_atoms_Å": "Ge 0.000 0.000 0.000; Cl -1.752 -0.333 1.522; Cl 1.149 -1.749 0.954; Cl 1.538 0.089 -1.723; Cl 1.004 1.620 1.244; O -1.107 1.075 -1.003; O -0.961 -1.652 -1.163; H -1.526 -1.244 -1.843; H -1.909 1.251 -0.486; H -0.316 -2.191 -1.654", "forms_compared_with_outer_waters": {"about": "Each is from its own search, and as DFT left it. Their free energies are by ωB97M-V and the learned potential's vibrations, and are unsure by about 10 kJ/mol. ", "forms": [{"form": "[GeCl₄(OH)(H₂O)]⁻", "spin": "singlet", "shape": "octahedral", "donors": {"Cl": 4, "OH": 1, "H₂O": 1}, "free_energy_kJ_per_mol": 0}, {"form": "[GeCl₄(OH)]⁻", "spin": "singlet", "shape": "trigonal bipyramidal", "donors": {"Cl": 4, "OH": 1}, "free_energy_kJ_per_mol": 6}]}, "its_clusters_with_outer_waters": [{"hydrogen_bonds_given_to_the_outer_waters": 2, "hydrogen_bonds_taken_from_them": 6, "ωB97M-V_charge_on_them_e": -0.04, "B3LYP-D4_bonds_to_the_centre_Å": {"Cl": [2.303, 2.33, 2.351, 2.386], "OH": [1.847], "H₂O": [1.953]}, "ωB97M-V_chemical_potential_less_that_with_no_outer_waters_kJ_per_mol": -2.0}], "the_first_cluster's_B3LYP-D4_atoms_Å": "Ge 0.000 0.000 0.000; Cl -2.146 -0.942 0.444; Cl 0.937 -1.522 1.495; Cl 2.120 0.808 -0.617; Cl -0.224 1.565 1.674; O -0.739 1.084 -1.300; O 0.231 -1.404 -1.338; H -0.021 -1.285 -2.308; H -1.707 1.069 -1.231; H 0.769 -2.250 -1.214; O -0.953 -4.166 0.043; H -0.015 -4.051 -0.207; H -1.256 -3.266 0.258; O -2.929 -1.914 -2.742; H -2.782 -1.563 -1.845; H -2.626 -2.853 -2.682; O -1.847 -4.465 -2.558; H -1.009 -4.337 -3.057; H -1.573 -4.421 -1.609; O 3.541 2.212 1.969; H 4.386 2.542 1.626; H 3.041 1.943 1.174; O 5.193 -2.041 1.448; H 4.664 -1.440 2.031; H 5.217 -2.889 1.918; O 3.614 -0.385 2.969; H 3.687 0.553 2.677; H 2.750 -0.667 2.612; O 0.576 -3.813 -3.812; H 0.879 -4.185 -4.654; H 0.317 -2.883 -4.001; O -0.073 1.431 -3.899; H -0.241 1.376 -2.923; H 0.863 1.670 -3.982; O 1.580 -3.620 -1.228; H 1.452 -3.817 -2.182; H 2.474 -3.204 -1.129; O -0.492 -1.264 -3.837; H -1.449 -1.375 -3.614; H -0.349 -0.308 -4.045; O 3.807 -2.079 -0.937; H 3.325 -1.233 -0.889; H 4.302 -2.122 -0.081; O -3.111 -6.835 -3.165; H -2.626 -6.004 -2.940; H -2.467 -7.542 -3.016"}], "run_times": ["a search by a learned potential (OrbMol-v2, with a cheap continuum), with single points by B3LYP-D4 in C-PCM water in PySCF, 3 runs (3 to 8 atoms): 18 to 63 s each on 8 vCPUs (AMD EPYC).", "relaxation of the likeliest forms by B3LYP-D4 in C-PCM water, in PySCF, 4 runs (7 to 11 atoms): 74 to 204 s each on 8 vCPUs (AMD EPYC).", "a search by a learned potential (OrbMol-v2, with a cheap continuum), with single points and forces by B3LYP-D4 in C-PCM water in PySCF, 2 runs (10 to 11 atoms): 88 to 139 s each on 8 vCPUs (AMD EPYC).", "relaxation of the likeliest forms by B3LYP-D4 in C-PCM water, in PySCF (3 atoms): 17 s on 4 vCPUs (AMD EPYC).", "vibrations by B3LYP-D4 in C-PCM water, in PySCF, 3 runs (3 to 8 atoms): 5 to 170 s each on 4 vCPUs (AMD EPYC).", "def2-TZVPD single points in PySCF, in four functionals in SMD water, and in ωB97M-V also in C-PCM and a vacuum, 11 runs (1 to 11 atoms): 9 to 246 s each on 4 vCPUs (AMD EPYC).", "vibrations by B3LYP-D4 in C-PCM water, in PySCF, 2 runs (10 to 11 atoms): 157 to 228 s each on 16 vCPUs (AMD EPYC, Intel Xeon).", "a search for forms with more bound waters by a learned potential (OrbMol-v2, with a cheap continuum), with single points by B3LYP-D4 in C-PCM water in PySCF (11 atoms): 40 s on 8 vCPUs (AMD EPYC).", "a search of outer waters by a learned potential (OrbMol-v2, with a cheap continuum), 6 runs (37 to 46 atoms): 419 to 780 s each on 32 vCPUs (AMD EPYC).", "relaxation with outer waters by B3LYP-D4 in C-PCM water, in PySCF, 6 runs (37 to 46 atoms): 310 to 744 s each on 16 vCPUs (AMD EPYC, Intel Xeon).", "vibrations with outer waters by B3LYP-D4 in C-PCM water, in PySCF, 7 runs (37 to 46 atoms): 642 to 1,786 s each on 32 vCPUs (AMD EPYC).", "def2-TZVPD single points in PySCF, in three functionals in SMD water, 3 runs (43 to 46 atoms): 747 to 1,031 s each on 16 vCPUs (AMD EPYC, Intel Xeon).", "single point by B3LYP-D4 in C-PCM water, in PySCF (1 atoms): 11 s on 4 vCPUs (AMD EPYC).", "def2-TZVPD single points in PySCF, in three functionals in SMD water, 3 runs (37 atoms): 535 to 639 s each on 8 vCPUs (AMD EPYC, Intel Xeon)."]}